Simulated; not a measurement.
{"formula": "SrAl2As2", "space_group": "P2/m", "property": "electric field gradients and quadrupole couplings", "method": {"name": "r²SCAN", "program": "dft", "known_error": "In our tests on 74 crystals, 83 quadrupole couplings of various elements lay typically 10% from the measured ones, and within 25% four times in five, though small ones can be far off."}, "notes": ["The gradients are for atoms at rest. Vzz is the tensor's principal value of largest size. A coupling is the size of eQVzz/h, for the isotope's tabulated quadrupole moment Q (Stone, IAEA, INDC(NDS)-0833, 2021). A site's number counts its element's sites in the structure's order."], "caution": "Some of these results are doubtful; see the notes after them.", "values": {"sites": {"Sr1": {"Vzz_1e21_V_per_m2": 1.54, "asymmetry": 0.53, "isotope": "87Sr", "quadrupole_coupling_size_MHz": 11.4, "highest_NQR_line_MHz": 1.85}, "Sr2": {"Vzz_1e21_V_per_m2": -1.86, "asymmetry": 0.72, "isotope": "87Sr", "quadrupole_coupling_size_MHz": 13.7, "highest_NQR_line_MHz": 2.19}, "Sr3": {"Vzz_1e21_V_per_m2": -2.08, "asymmetry": 0.91, "isotope": "87Sr", "quadrupole_coupling_size_MHz": 15.3, "highest_NQR_line_MHz": 2.38}, "Al1": {"Vzz_1e21_V_per_m2": -2.69, "asymmetry": 0.03, "isotope": "27Al", "quadrupole_coupling_size_MHz": 9.55, "highest_NQR_line_MHz": 2.87}, "Al2": {"Vzz_1e21_V_per_m2": -2.94, "asymmetry": 0.13, "isotope": "27Al", "quadrupole_coupling_size_MHz": 10.4, "highest_NQR_line_MHz": 3.11}, "Al3": {"Vzz_1e21_V_per_m2": -3.22, "asymmetry": 0.12, "isotope": "27Al", "quadrupole_coupling_size_MHz": 11.4, "highest_NQR_line_MHz": 3.41}, "Al4": {"Vzz_1e21_V_per_m2": -3.3, "asymmetry": 0.09, "isotope": "27Al", "quadrupole_coupling_size_MHz": 11.7, "highest_NQR_line_MHz": 3.5}, "As1": {"Vzz_1e21_V_per_m2": -5.11, "asymmetry": 0.02, "Vzz_axis": "along a", "isotope": "75As", "quadrupole_coupling_size_MHz": 38.4, "highest_NQR_line_MHz": 19.2}, "As2": {"Vzz_1e21_V_per_m2": -4.87, "asymmetry": 0.9, "Vzz_axis": "at 61° to its shortest bond (to Al)", "isotope": "75As", "quadrupole_coupling_size_MHz": 36.6, "highest_NQR_line_MHz": 20.6}, "As3": {"Vzz_1e21_V_per_m2": -5.83, "asymmetry": 0.28, "Vzz_axis": "at 70° to its shortest bond (to Al)", "isotope": "75As", "quadrupole_coupling_size_MHz": 43.9, "highest_NQR_line_MHz": 22.2}, "As4": {"Vzz_1e21_V_per_m2": -4.71, "asymmetry": 0.22, "Vzz_axis": "at 60° to its shortest bond (to Al)", "isotope": "75As", "quadrupole_coupling_size_MHz": 35.4, "highest_NQR_line_MHz": 17.8}}}, "structure": {"cell": {"a": 9.741, "b": 4.044, "c": 12.623, "beta": 96.69}, "sites": [["Sr", "1a", 0, 0, 0], ["Sr", "1g", 0.5, 0, 0.5], ["Sr", "2n", 0.1953, 0.5, 0.2789], ["Al", "2m", 0.1128, 0, 0.5671], ["Al", "2m", 0.3961, 0, 0.0559], ["Al", "2n", 0.1991, 0.5, 0.8272], ["Al", "2n", 0.4028, 0.5, 0.7218], ["As", "2m", 0.0564, 0, 0.7595], ["As", "2m", 0.4416, 0, 0.2563], ["As", "2n", 0.2404, 0.5, 0.0269], ["As", "2n", 0.2629, 0.5, 0.538]], "relaxed_in": "r²SCAN", "starting_structure": "a guess, made by putting other elements into another crystal's structure, and relaxing or resizing it with learned potentials"}, "ground_state": {"method": "r²SCAN", "program": "dft", "energy_above_hull_meV_per_atom": 41, "magnetic_order": "none"}, "notes_on_the_results": {"notes": ["By Löwdin's projections, As1's p orbital along the axis of Vzz holds 1.40 electrons, and the two across it 1.28 each on average; As2's p orbital along the axis of Vzz holds 1.40 electrons, and the two across it 1.28 each on average; As3's p orbital along the axis of Vzz holds 1.40 electrons, and the two across it 1.27 each on average. These counts move charge from anions to cations, so they compare only between sites with like neighbours, and to about 0.03 electron. In our tests an imbalance of under 0.2 electron followed the gradient poorly.", "Where the asymmetry is near 1, Vzz's sign and axis say little.", "The remaining notes are on the crystal's structure and ground state.", "At its size, the gap in r²SCAN is typically 20 to 40% too narrow, by our tests, and can be under half the real one."]}, "run_times": {"this_property": ["r²SCAN single point with electric field gradients (20 atoms, 84 k-points): 16 s on 16 vCPUs (AMD EPYC).", "r²SCAN single point (20 atoms, 84 k-points): 17 s on 16 vCPUs (AMD EPYC).", "Together these used 8.8 vCPU-minutes."]}}